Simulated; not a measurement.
{"material": "amorphous SiO₂/largely crystalline HfO₂ with an oxide layer of 50% Ba and 50% Nd", "family": "dipole layers between amorphous silica and largely crystalline hafnia", "design": {"dopant": "Ba", "codopant": "Nd", "share": 50}, "added_cations_1e14_per_cm2": {"Ba": 3.63, "Nd": 3.63}, "method": "Learned potentials made this structure. NEP89 quenched the two films, and PET-MAD relaxed them, and then, with every mass set to 25 u, melted the middle of the stack at 5000 K, held it at 3200 K for 4.5 ps, cooled it to 1400 K in 9 ps and then to 100 K, and relaxed it. r²SCAN in our DFT code at 500 eV (PAW, Γ point, dipole correction) then relaxed it for up to 12 steps, towards 0.12 eV/Å. Atoms tagged 0 stayed where the potentials put them, and those tagged 2 moved as one body. The undoped stacks' and crystalline oxides' values were calculated beforehand in our DFT code, with the same PAW files. A threshold shift is the vacuum step of a blank, which is the same stack with a layer of HfO₂, less this stack's. The learned potential is poor for open 4f shells, so it melted La in place of Nd, and only the DFT relaxation tells the two apart. There Nd is trivalent, with its 4f electrons held in the core, so their levels are left out of the gap.", "check_against_measurements": "This method missed its check: for six elements, differences between mean shifts were 0.32 V off, where 0.25 was allowed and predicting no change gives 0.44. That supports a large change's direction, and not its size. The other quantities are unchecked. No measured shift was compared for Ba. No measured shift was compared for Nd.", "limits": "There is no silicon channel, gate metal or fixed charge, and the layer was put at the interface by hand. The potentials have no explicit long-range electrostatics. PET-MAD's energies favour large dipoles more than r²SCAN's do, so it probably exaggerates differences between layers. The slab's free faces can set its gap. The melt's height is fixed by an assumed volume for each oxide, which the added thickness mostly repeats.", "note": "This is one small glass. Its step scatters from glass to glass by 0.6 to 1.2 V, depending on the layer, so only the mean of many is a prediction. A state's shares are as our DFT code divides it among the atoms, and another division would give other shares.", "caution": "Some of these results are doubtful; see the notes after them.", "zero_of_the_shifts": "The blank only adds HfO₂ to HfO₂, which should shift nothing, yet its vacuum step lies 0.26 ± 0.05 V from that of the stack with no layer, for an unknown cause. So the zero of these shifts is unsure by about that much, and those from the blank were mostly more negative than the measured ones.", "threshold_shift_of_all_cells_V": {"mean": -1.04, "standard_error": 0.076, "cells": 128, "mean_from_the_stack_with_no_layer": -0.775}, "r2SCAN": {"vacuum_step_hafnia_less_silica_eV": -0.183, "slab_gap_eV": 4.033, "highest_filled_state_shares": {"O": 0.95, "Si": 0.0, "Hf": 0.04, "Nd": 0.01, "Ba": 0.01}, "lowest_empty_state_shares": {"O": 0.65, "Si": 0.18, "Hf": 0.05, "Nd": 0.04, "Ba": 0.08}, "threshold_shift_V": -1.82, "largest_force_left_eV_per_angstrom": 0.624, "dopants": {"Ba": {"effective_coordination_number": 5.61, "oxygen_bond_angstrom": 2.659, "share_of_its_oxygens_on_Si": 0.42, "share_of_its_oxygens_on_Hf": 0.58}, "Nd": {"effective_coordination_number": 6.04, "oxygen_bond_angstrom": 2.447, "share_of_its_oxygens_on_Si": 0.57, "share_of_its_oxygens_on_Hf": 0.43}}, "Si_O_Si_bridges": 43, "oxygens_on_one_Si": 10, "O_O_bonds": 0}, "structure_from_the_learned_potentials": {"cell_angstrom": [10.5, 10.5, 30.0], "elements": "O O Si O Si Si Si O O O O Si O O O O O O O Si O Si O Si O Si Si O O Si O Si O O O O O Si O O Si O Si Si O O Si O O O O Si Si O O O Si O Si O O O O O O O O Si O Si Si O Hf O O Hf O Hf O O Hf O Hf O O O O O Hf Hf O O Hf O O O O Hf O O Hf O O O O O O O Hf Hf O O O O Hf O Hf O Hf Hf O O Hf Hf Hf O O Hf O O Hf O Hf O O O O Hf O Hf O O O O Nd O Ba Nd O O Ba O O O O Nd O O Nd Ba Ba O", "tags": "011100011011011010010101011011011011110001000101111110110001100010011101221111111222212112211211212112111122122121222221122211212222211122112121111111111111111111", "positions_angstrom": [[1.367, 3.552, 9.105], [0.923, 5.619, 13.633], [6.917, 4.819, 9.62], [3.762, 6.171, 11.951], [2.68, 0.043, 7.31], [1.785, 3.06, 7.609], [7.221, 2.867, 5.994], [5.227, 10.148, 14.223], [8.951, 8.904, 10.923], [1.906, 1.447, 7.542], [6.735, 9.672, 11.935], [3.784, 7.766, 12.231], [5.672, 4.278, 8.697], [1.461, 10.469, 14.429], [5.783, 5.146, 13.4], [3.459, 10.0, 8.656], [4.02, 1.486, 12.848], [0.466, 3.497, 6.684], [2.461, 7.602, 8.635], [0.308, 5.9, 12.09], [6.526, 1.433, 5.592], [1.216, 9.104, 13.546], [8.234, 2.994, 7.346], [7.732, 9.946, 10.663], [9.153, 5.465, 6.616], [5.112, 5.226, 11.96], [8.554, 2.53, 11.122], [6.089, 9.77, 6.826], [8.18, 0.995, 10.827], [6.225, 9.106, 13.418], [8.081, 5.749, 8.934], [0.061, 8.807, 10.919], [10.174, 2.587, 10.874], [5.876, 3.805, 6.207], [0.652, 7.358, 11.381], [9.269, 5.651, 12.112], [6.171, 5.651, 10.799], [1.06, 3.372, 10.618], [10.291, 7.312, 7.929], [7.688, 7.738, 7.404], [4.943, 3.433, 7.517], [0.635, 9.795, 12.113], [8.811, 6.591, 7.737], [9.366, 3.856, 6.464], [3.839, 0.305, 6.162], [3.742, 8.519, 10.797], [5.399, 0.698, 6.559], [1.168, 4.82, 11.241], [2.8, 5.208, 15.6], [4.485, 3.757, 11.517], [2.634, 8.337, 13.223], [1.786, 4.567, 14.546], [7.87, 2.436, 14.156], [5.242, 8.067, 8.616], [7.668, 3.532, 10.276], [0.832, 3.404, 15.219], [3.756, 8.474, 9.188], [8.5, 3.417, 5.074], [6.584, 8.789, 7.994], [7.254, 8.545, 14.515], [0.18, 8.207, 14.348], [1.533, 9.385, 7.013], [3.312, 3.668, 7.307], [7.314, 9.8, 9.043], [8.587, 2.841, 12.726], [0.505, 9.265, 9.406], [5.182, 1.82, 7.749], [5.018, 1.24, 14.126], [9.017, 1.434, 14.771], [3.414, 2.857, 12.277], [1.046, 8.33, 8.192], [2.136, 2.384, 11.364], [8.412, 9.623, 23.392], [4.914, 0.558, 24.919], [5.083, 6.499, 17.052], [1.338, 0.141, 19.556], [10.169, 9.402, 19.279], [4.917, 5.506, 18.856], [1.385, 9.355, 21.272], [4.869, 9.333, 21.202], [10.076, 2.794, 20.775], [10.16, 5.491, 23.11], [1.408, 4.372, 23.396], [3.162, 0.235, 23.107], [3.16, 5.482, 23.101], [3.483, 1.305, 19.486], [10.162, 0.24, 23.099], [8.121, 0.021, 17.607], [1.306, 5.392, 19.63], [6.662, 6.958, 24.492], [1.41, 0.557, 24.92], [2.987, 9.17, 19.284], [8.523, 5.7, 19.023], [1.407, 2.999, 24.87], [3.034, 6.383, 19.029], [10.1, 4.184, 19.188], [4.907, 3.0, 24.874], [6.827, 2.986, 20.674], [3.16, 2.956, 22.914], [8.455, 9.343, 21.276], [4.905, 10.304, 19.334], [8.409, 5.81, 24.926], [10.059, 1.402, 19.221], [1.358, 1.621, 20.979], [1.37, 4.156, 21.289], [4.722, 3.881, 17.724], [10.16, 8.214, 22.913], [6.661, 8.212, 22.909], [6.641, 7.804, 20.841], [10.162, 6.961, 24.498], [4.911, 5.809, 24.915], [4.854, 6.741, 20.832], [10.162, 2.964, 22.912], [8.454, 4.15, 21.309], [3.162, 6.955, 24.488], [3.161, 8.208, 22.905], [10.163, 1.707, 24.494], [6.663, 0.239, 23.102], [6.662, 1.705, 24.497], [2.998, 2.835, 20.747], [6.736, 9.158, 19.375], [8.412, 0.557, 24.92], [1.411, 9.622, 23.391], [3.162, 1.705, 24.498], [10.201, 8.02, 20.773], [4.881, 3.796, 20.955], [8.411, 8.252, 24.865], [3.154, 7.873, 20.813], [4.91, 8.25, 24.863], [8.413, 2.999, 24.867], [4.911, 4.367, 23.395], [6.662, 5.487, 23.104], [8.412, 4.374, 23.397], [6.344, 1.248, 19.652], [4.915, 9.651, 17.468], [10.411, 6.736, 19.066], [1.413, 8.251, 24.864], [4.912, 9.621, 23.391], [6.627, 6.587, 19.127], [8.336, 0.128, 19.618], [1.413, 5.81, 24.921], [1.622, 0.456, 17.565], [6.656, 2.96, 22.916], [1.429, 6.803, 21.103], [5.201, 4.563, 15.558], [6.477, 1.789, 13.694], [3.013, 8.013, 16.808], [0.479, 1.762, 13.499], [8.386, 6.43, 17.172], [8.389, 1.658, 21.023], [8.94, 2.686, 17.201], [8.478, 6.855, 20.768], [5.196, 7.932, 12.985], [4.475, 2.06, 15.397], [2.692, 3.612, 13.517], [2.915, 2.33, 17.189], [7.241, 4.021, 18.99], [2.411, 3.728, 19.043], [6.803, 8.329, 17.108], [10.13, 9.691, 16.411], [8.538, 6.235, 14.346], [7.598, 3.662, 15.16]]}, "structure_after_r2SCAN": {"cell_angstrom": [10.5, 10.5, 30.0], "elements": "O O Si O Si Si Si O O O O Si O O O O O O O Si O Si O Si O Si Si O O Si O Si O O O O O Si O O Si O Si Si O O Si O O O O Si Si O O O Si O Si O O O O O O O O Si O Si Si O Hf O O Hf O Hf O O Hf O Hf O O O O O Hf Hf O O Hf O O O O Hf O O Hf O O O O O O O Hf Hf O O O O Hf O Hf O Hf Hf O O Hf Hf Hf O O Hf O O Hf O Hf O O O O Hf O Hf O O O O Nd O Ba Nd O O Ba O O O O Nd O O Nd Ba Ba O", "tags": "011100011011011010010101011011011011110001000101111110110001100010011101221111111222212112211211212112111122122121222221122211212222211122112121111111111111111111", "positions_angstrom": [[1.367, 3.552, 9.105], [1.16, 5.762, 13.588], [6.926, 4.803, 9.64], [3.832, 6.21, 12.013], [2.68, 0.043, 7.31], [1.785, 3.06, 7.609], [7.221, 2.867, 5.994], [5.313, 10.213, 14.305], [8.933, 8.882, 10.924], [1.906, 1.447, 7.542], [6.715, 9.829, 11.851], [3.808, 7.812, 12.238], [5.672, 4.278, 8.697], [1.419, 10.522, 14.363], [5.779, 5.261, 13.58], [3.459, 10.0, 8.656], [3.987, 1.393, 12.884], [0.466, 3.497, 6.684], [2.461, 7.602, 8.635], [0.442, 5.913, 12.086], [6.526, 1.433, 5.592], [1.202, 9.166, 13.488], [8.234, 2.994, 7.346], [7.774, 9.987, 10.621], [9.153, 5.465, 6.616], [5.149, 5.222, 12.124], [8.631, 2.545, 11.046], [6.089, 9.77, 6.826], [8.333, 0.998, 10.725], [6.258, 9.261, 13.328], [8.081, 5.749, 8.934], [0.049, 8.804, 10.902], [10.274, 2.615, 10.948], [5.876, 3.805, 6.207], [0.678, 7.366, 11.326], [9.42, 5.577, 12.113], [6.229, 5.544, 10.914], [1.17, 3.371, 10.628], [10.291, 7.312, 7.929], [7.688, 7.738, 7.404], [4.943, 3.433, 7.517], [0.615, 9.824, 12.059], [8.811, 6.591, 7.737], [9.366, 3.856, 6.464], [3.839, 0.305, 6.162], [3.736, 8.524, 10.787], [5.399, 0.698, 6.559], [1.31, 4.819, 11.245], [2.897, 4.82, 15.562], [4.537, 3.745, 11.712], [2.641, 8.401, 13.206], [1.809, 4.528, 14.435], [7.807, 2.471, 14.018], [5.242, 8.067, 8.616], [7.748, 3.495, 10.143], [0.672, 3.516, 15.058], [3.756, 8.474, 9.188], [8.5, 3.417, 5.074], [6.584, 8.789, 7.994], [7.351, 8.719, 14.362], [0.176, 8.24, 14.274], [1.533, 9.385, 7.013], [3.312, 3.668, 7.307], [7.314, 9.8, 9.043], [8.534, 2.902, 12.615], [0.505, 9.265, 9.406], [5.182, 1.82, 7.749], [5.004, 1.315, 14.174], [8.943, 1.419, 14.564], [3.424, 2.758, 12.27], [1.046, 8.33, 8.192], [2.276, 2.313, 11.194], [7.61, 9.935, 22.925], [4.112, 0.87, 24.452], [4.43, 6.783, 16.986], [0.589, 0.516, 19.074], [9.548, 9.648, 18.737], [3.886, 5.762, 18.645], [0.612, 9.718, 20.821], [4.028, 9.628, 20.761], [9.246, 3.055, 20.377], [9.357, 5.803, 22.644], [0.605, 4.684, 22.929], [2.36, 0.547, 22.641], [2.358, 5.794, 22.634], [2.844, 1.673, 19.1], [9.36, 0.552, 22.633], [7.386, 0.007, 17.18], [0.539, 5.768, 19.266], [5.86, 7.27, 24.026], [0.608, 0.869, 24.454], [2.191, 9.596, 18.783], [7.773, 5.772, 18.716], [0.605, 3.311, 24.403], [2.102, 6.92, 18.594], [9.516, 4.436, 18.849], [4.105, 3.312, 24.407], [6.049, 3.313, 19.998], [2.357, 3.268, 22.447], [7.729, 9.7, 20.776], [4.137, 10.541, 18.912], [7.607, 6.123, 24.46], [9.205, 1.59, 18.911], [0.593, 1.998, 20.465], [0.641, 4.481, 20.857], [4.386, 4.015, 17.773], [9.358, 8.526, 22.446], [5.859, 8.524, 22.443], [5.789, 7.876, 20.441], [9.359, 7.273, 24.032], [4.109, 6.121, 24.448], [3.888, 7.058, 20.415], [9.36, 3.276, 22.446], [7.635, 4.509, 20.756], [2.36, 7.268, 24.022], [2.359, 8.52, 22.438], [9.36, 2.019, 24.027], [5.861, 0.551, 22.636], [5.86, 2.017, 24.031], [2.267, 3.187, 20.339], [5.865, 9.164, 18.924], [7.61, 0.869, 24.453], [0.609, 9.934, 22.925], [2.359, 2.017, 24.031], [9.378, 8.358, 20.283], [4.121, 4.132, 20.576], [7.608, 8.564, 24.399], [2.267, 8.302, 20.353], [4.108, 8.562, 24.396], [7.611, 3.311, 24.401], [4.108, 4.679, 22.928], [5.86, 5.799, 22.637], [7.609, 4.686, 22.931], [5.603, 1.425, 19.161], [4.162, 10.008, 17.011], [9.55, 6.967, 18.59], [0.611, 8.563, 24.398], [4.11, 9.933, 22.925], [5.801, 6.132, 19.242], [7.496, 0.418, 19.16], [0.611, 6.122, 24.455], [0.82, 1.176, 17.193], [5.854, 3.272, 22.45], [0.567, 7.167, 20.707], [5.52, 4.725, 15.957], [6.417, 1.833, 13.57], [2.391, 8.249, 16.412], [0.433, 1.792, 13.432], [7.303, 6.406, 16.819], [7.509, 1.999, 20.596], [9.306, 2.951, 16.809], [7.711, 7.182, 20.327], [5.228, 8.073, 12.952], [4.498, 2.206, 15.386], [2.445, 3.419, 13.381], [2.701, 2.692, 16.86], [7.013, 3.86, 18.287], [1.969, 4.321, 18.653], [6.024, 8.746, 16.593], [9.506, 9.753, 16.091], [8.309, 6.274, 14.15], [7.607, 3.701, 15.019]]}, "notes_on_the_results": {"known_limit": "Where our DFT code holds a lanthanide's 4f shell in the core, it uses pslibrary's PAW files with an added f projector. That projector was set by agreement with VASP, so a repeat in VASP isn't wholly independent. "}, "run_times": ["melt and quench of 2 cells with the learned potential PET-MAD, 64 runs (162 atoms): 2,136 to 4,537 s each on 4 vCPUs (AMD EPYC, Intel Xeon).", "r²SCAN relaxation in our DFT code, 128 runs (162 atoms): 134 to 1,223 s each on 16 vCPUs (AMD EPYC, Intel Xeon).", "HSE06 single point in our DFT code, 4 runs (162 atoms): 414 to 756 s each on 16 vCPUs (AMD EPYC, Intel Xeon)."]}